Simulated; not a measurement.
{"formula": "ScAu6Zn5", "space_group": "Cmmm", "property": "optical response and colour of a metal", "method": {"name": "r²SCAN", "program": "dft", "known_error": "In our tests on 21 metals, its reflectance near 633 nm missed the measured one by 4 percentage points in the median, but by 19 to 28 in copper, TiN and AuAl₂, and in an earlier test by 38 in VN."}, "notes": ["The spectrum is that of independent particles, without local fields or spin–orbit coupling. The free electrons' damping isn't calculated, but taken as 0.1 eV. The transitions between bands are smeared by 0.1 eV, and their lifetimes, which would smooth peaks and dips, are left out.", "A reflectance is a flat surface's at normal incidence, and the colour is that of its mirror reflection in daylight. They and ε are means over polarisations. The film is free-standing and has that mean ε, and the sunlight is AM1.5G. The sphere is far smaller than the wavelength, and a value for a range is a mean over photon energy.", "r²SCAN puts the filled d bands of Au too high, so any transitions from them begin too low, in a true metal by some tenths of an eV.", "The lowest plasmon is taken as the first energy at which ε₁ rises through zero with an ε₂ under 2, or under 5 if that zero is sharp. The strongest peak of energy loss can lie far higher. Over 8 eV ε₁ often grazes zero, so the plasmon can be many eV wide, and another zero could have counted. Its energy hasn't been tested against measurement."], "values": {"unscreened_plasma_energy_of_free_electrons_eV": 5.91, "least_unscreened_plasma_energy_over_polarisations_eV": 5.26, "polarisation_of_plasmon_and_onset": "along a", "lowest_plasmon_eV": 11.51, "interband_onset_eV": null, "reflectance_percent": {"450 nm": 72, "550 nm": 74, "633 nm": 74, "650 nm": 74}, "permittivity_at_633_nm": {"ε1": -19, "ε2": 22}, "interband_ε2": {"0.5 eV": 100, "0.75 eV": 60, "1 eV": 57, "1.25 eV": 46, "1.5 eV": 35, "2 eV": 21, "3 eV": 7.8, "5 eV": 4.8}, "plasmonic_quality_−ε1/ε2_at_633_nm": 0.83, "colour_CIELAB": {"L*": 89, "a*": -1, "b*": 1, "C*": 2}, "sunlight_absorbed_by_an_opaque_piece_percent": 25, "daylight_through_a_10_nm_film_percent": 19, "width_of_hyperbolic_range_eV": 0.0, "absorption_of_a_small_sphere_in_water_um2_per_um3": {"400 to 700 nm": 13, "700 to 1350 nm": 2.8}, "mean_interband_ε2_from_800_to_2500_nm": 55}, "structure": {"cell": {"a": 4.562, "b": 13.59, "c": 6.289}, "sites": [["Sc", "2a", 0, 0, 0], ["Au", "4l", 0, 0.5, 0.2602], ["Au", "8n", 0, 0.1732, 0.2532], ["Zn", "2d", 0, 0, 0.5], ["Zn", "4i", 0, 0.3383, 0], ["Zn", "4j", 0, 0.3377, 0.5]], "relaxed_in": "r²SCAN", "starting_structure": "a calculated one from the Alexandria database"}, "ground_state": {"method": "r²SCAN", "program": "dft", "energy_above_hull_meV_per_atom": 41, "magnetic_order": "none"}, "notes_on_the_results": {"notes": ["The free electrons' plasma energy is 5.91 eV (6.5 along a, 5.3 along b and 5.9 along c). The plasmon is given for light polarised along a, where the crystal conducts best. That polarisation's ε₁ first rises through zero at 7.88 eV, but with an ε₂ of 3.5 that is too damped to count as a plasmon. With such a loss a zero counts only if its width is under a fifth of its energy, and this one's width is more than that energy. The lowest zero that is sharp, or has little loss, is the plasmon at 11.51 eV.", "For light polarised along a, the ε₂ of the transitions between bands is already over 1 at 0.3 eV, the lowest energy that is looked at, so no onset is given. A clear window, in which it stays under 1 just above the plasmon, is looked for only where the plasmon lies under 5 eV.", "At 633 nm, depending on the polarisation, it reflects 69% along a, 76% along b and 76% along c, a contrast of 7 points.", "The absorption of a small sphere of it in water has no strong, clear peak between 0.5 and 5 eV, but rises to 93 μm² per μm³ by 5 eV. The sphere's plasmon needs ε₁ near −3.5 and a small ε₂.", "From 7.89 eV to 8 eV, the highest that is looked at, ε₁ is negative for one polarisation and positive for another, and that is the widest of several such stretches. But to count as hyperbolic it has to be larger in size than ε₂ in both, and no such range is 0.05 eV wide. Within that stretch it comes nearest at 7.96 eV, where ε is 0.05 + 3.5i along a, −0.02 + 3.5i along b and −0.06 + 3.1i along c."]}, "run_times": {"this_property": ["r²SCAN single point with independent-particle optics (12 atoms, 320 k-points, 80-point k-mesh for the optics, 159 bands, k·p interpolation between the k-points): 2.7 min on 4 vCPUs (Intel Xeon)."]}}